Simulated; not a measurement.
{"formula": "KNdPdO3", "space_group": "C2/m", "property": "dielectric response", "method": {"name": "r²SCAN perturbation theory, at 0 K", "program": "our DFT code", "known_error": "In our tests against measurements, in r²SCAN, electronic permittivities over 5, in transition metals' compounds, were typically 16% too high (12 crystals), and static ones under 20 in those compounds were 13% off (10, mostly measured at room temperature); in oxides with 4f in the core, three electronic ones were within 7% and four static ones under 30 were 1 to 22% off."}, "notes": ["In our tests on crystals that have gaps under 1.5 eV and no Pb or Bi, the electronic permittivity was up to 40% off.", "The indices and the reflectance, at normal incidence, hold well below the gap and above the vibrations, and the polarisability is by Clausius and Mossotti's relation. A single permittivity is a mean over directions, and the single index and the reflectance follow from the mean electronic permittivity. The principal indices are listed lowest first, and the birefringence is their spread.", "Tensors have x along a and y in the plane of a and b, and a Born tensor is that of the atom at its site's listed position, with a row for each direction of the field. An element's sites are numbered in the structure's order.", "The listed frequencies are harmonic, at Γ and transverse, with each degenerate set given once. Stability away from Γ wasn't calculated.", "The remaining notes are on the crystal's structure and ground state.", "Nd is calculated as trivalent, with its 4f electrons held in the core, so their moment and levels are left out. Its PAW file is pslibrary's, regenerated with an added f projector that was set by agreement with VASP."], "caution": "Some of these results are doubtful; see the notes after them.", "structure": {"cell": {"a": 13.262, "b": 3.95, "c": 7.407, "beta": 105.07}, "sites": [["K", "4i", 0.1428, 0, 0.0648], ["Nd", "4i", 0.1495, 0, 0.5794], ["Pd", "4i", 0.4937, 0, 0.7268], ["O", "4i", 0.0063, 0, 0.3051], ["O", "4i", 0.3322, 0, 0.6346], ["O", "4i", 0.348, 0, 0.2188]], "relaxed_in": "r²SCAN", "starting_structure": "a measured one from the Crystallography Open Database"}, "values": {"static_permittivity": 12.9, "electronic_permittivity": 5.1, "ionic_permittivity": 7.8, "refractive_index": 2.26, "principal_refractive_indices": [1.976, 2.27, 2.499], "birefringence": 0.523, "reflectance_below_the_gap": 0.149, "electronic_polarisability_Å3_per_formula_unit": 12.9, "static_permittivity_tensor": [[12.9, 0, -0.42], [0, 17.0, 0], [-0.42, 0, 8.81]], "electronic_permittivity_tensor": [[5.14, 0, 0.14], [0, 6.25, 0], [0.14, 0, 3.92]], "born_charges_e": [{"site": "K", "mean": 1.27, "tensor": [[1.2, 0, 0.08], [0, 1.07, 0], [0.02, 0, 1.55]]}, {"site": "Nd", "mean": 3.91, "tensor": [[4.71, 0, -0.24], [0, 4.12, 0], [0.09, 0, 2.89]]}, {"site": "Pd", "mean": 1.47, "tensor": [[2.05, 0, 0.67], [0, 2.71, 0], [0.57, 0, -0.36]]}, {"site": "O1", "mean": -2.22, "tensor": [[-1.55, 0, -0.11], [0, -4.06, 0], [-0.11, 0, -1.06]]}, {"site": "O2", "mean": -2.33, "tensor": [[-3.79, 0, -0.32], [0, -1.81, 0], [-0.36, 0, -1.38]]}, {"site": "O3", "mean": -2.09, "tensor": [[-2.62, 0, -0.08], [0, -2.03, 0], [-0.21, 0, -1.63]]}], "infrared_active_frequencies_cm-1": [97, 128, 129, 137, 174, 182, 260, 290, 312, 325, 329, 365, 471, 538, 647], "permittivity_that_each_adds": [0.01, 0.04, 2.47, 0.86, 0.56, 0.54, 0.35, 0.27, 0.41, 0.33, 0.34, 0.23, 0.81, 0.09, 0.47], "other_optical_frequencies_cm-1": [86, 97, 103, 105, 116, 132, 149, 178, 192, 221, 265, 298, 354, 361, 380, 492, 552, 640], "highest_polar_longitudinal_frequency_cm-1": 725}, "ground_state": {"method": "r²SCAN", "program": "our DFT code", "energy_above_hull_meV_per_atom": 0, "magnetic_order_without_4f_moments": "none"}, "notes_on_the_results": {"notes": ["The k-mesh may be coarse for the vibrations. It wasn't refined further, since a small error in their forces would change the static permittivity by under 4%.", "The least direct gap is only 1.20 eV in r²SCAN, whose gaps are usually too narrow, so the electronic permittivity and the figures that grow with it may be too large. In our tests r²SCAN's ε∞ was 7% above measurement in GaAs, but 29% in Cu₂O, whose band edge has d states.", "Of the 7.80 that the ions add to the mean permittivity, 2.47 comes from the vibration at 129 cm⁻¹ (kinetic energy 44% Pd, 31% Nd, 14% K and 11% O), 0.86 from that at 137 cm⁻¹ (54% Pd, 31% K and 14% Nd) and 0.81 from that at 471 cm⁻¹ (87% O and 13% Pd). The polar vibrations' mean frequency, weighted by what each adds and taken over inverse squares, is 174 cm⁻¹.", "The lowest optical vibration's kinetic energy is 62% Nd, 21% K and 13% Pd, and the highest one's 86% O and 14% Pd.", "The structure's symmetry forbids piezoelectricity.", "The remaining notes are on the crystal's structure and ground state.", "In our tests on compounds of Rh, Ir, Pd, Pt or Au with oxygen or a halogen, so narrow a gap in r²SCAN was typically 45 to 65% narrower than HSE06's, which may itself be too wide."]}, "run_times": {"this_property": ["Our DFT code, r²SCAN DFPT Γ-point phonons, permittivity and Born charges with their ground state (12 atoms, 128 k-points, 400-point k-mesh for the field's response in a reduced basis, 720-point k-mesh for the sum of the electric susceptibility): 13 min on 16 vCPUs (AMD EPYC)."]}}